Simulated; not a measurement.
{"formula": "Sr4Y2Fe6O15", "space_group": "Fmm2", "property": "Bader charges", "method": {"name": "r²SCAN+U (U = 2.5 eV on Fe), with Bader's analysis of the density", "program": "our DFT code", "known_error": "In our tests on over 100 crystals, our DFT code's and VASP's mean charges of an element differed by 0.01 e in the median, and by about 0.3 e at most, in perchlorates, where our DFT code's match a calculation with all the electrons."}, "notes": ["Sites are numbered by element in the order of the structure's list, and are given only where an element's atoms differ by 0.05 e or more.", "A Bader charge is not an oxidation state: in a salt it's usually smaller, and in an alloy it also counts how the atoms share the space.", "Our own script averages the atoms' charges, and gives any maximum of the density on a bond between two like atoms of a non-metal or metalloid to those atoms.", "The remaining notes are on the crystal's structure and ground state.", "In our tests on oxides, the gap in r²SCAN with a U missed measured ones by 0.5 eV on average, and was about as often too wide as too narrow.", "r²SCAN+U can choose the wrong magnetic order, or give one to a crystal that really has none.", "With a U, an order of the d orbitals can distort a crystal far more than it really does."], "caution": "The crystal's structure or ground state is in some doubt; see the notes after the results.", "structure": {"cell": {"a": 7.597, "b": 7.726, "c": 23.801}, "sites": [["Sr", "8c", 0, 0.2306, 0], ["Sr", "8c", 0, 0.2329, 0.1568], ["Y", "8c", 0, 0.2493, 0.3294], ["Fe", "8d", 0.2444, 0, 0.4107], ["Fe", "8d", 0.2445, 0, 0.5773], ["Fe", "8d", 0.245, 0, 0.7482], ["O", "4a", 0, 0, 0.0814], ["O", "4a", 0, 0, 0.2661], ["O", "4a", 0, 0, 0.383], ["O", "4a", 0, 0, 0.7776], ["O", "4a", 0, 0, 0.8964], ["O", "8b", 0.25, 0.25, 0.0775], ["O", "8b", 0.25, 0.25, 0.2704], ["O", "8b", 0.25, 0.25, 0.3892], ["O", "8d", 0.2244, 0, 0.4882], ["O", "8d", 0.2279, 0, 0.671]], "relaxed_in": "r²SCAN+U (U = 2.5 eV on Fe)", "starting_structure": "a calculated one from the Materials Project"}, "values": {"mean_charges_e": {"Sr": 1.6, "Y": 2.25, "Fe": 1.63, "O": -1.38}, "charges_of_unlike_sites_e": {"Fe1": 1.78, "Fe2": 1.33, "Fe3": 1.79}, "mean_basin_volumes_Å3": {"Sr": 16.9, "Y": 11.8, "Fe": 9.4, "O": 13.4}}, "ground_state": {"method": "r²SCAN+U", "program": "our DFT code", "energy_above_hull_meV_per_atom": 63, "magnetic_order": "antiferromagnetic"}, "notes_on_the_results": {"notes": ["The remaining notes are on the crystal's structure and ground state.", "The crystal's structure is within 0.1 Å of space group Fmmm.", "The crystal's relaxation began in space group Fmmm with 27 atoms in the primitive cell, and didn't keep that symmetry.", "The lowest calculated mixture of competing phases rests on the fitted energy of Fe, with which that metal's compounds are usually off by 0.1 eV for each of its atoms, and seldom by over 0.3. Alloys and other metal-rich compounds of Fe are left out in r²SCAN+U, and one of them might lower the mixture."]}, "run_times": {"this_property": ["Our DFT code, r²SCAN+U single point with Bader charges (27 atoms, 120 k-points, spin-polarised): 1.9 min on 16 vCPUs (Intel Xeon)."]}}